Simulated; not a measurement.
{"formula": "BiPd2Te2", "space_group": "P6_3/mmc", "property": "relaxed structure and formation energy", "method": {"name": "r²SCAN+rVV10", "program": "dft", "known_error": "On layered crystals in our tests, it missed measured formation enthalpies by 0.08 eV per atom and volumes by 1.9% on average. Its competing phases and elements may have used any of our builds. Put on one zero, their energies agreed within 0.13 meV per atom in nine of ten, but about one magnetic run in fifty ended in another state."}, "notes": ["A learned potential took the relaxation's first steps, and DFT finished it. No distortion of lower symmetry was looked for, except any that an order of spins or orbitals brings, so the crystal may be unstable against one.", "The values with spin–orbit coupling rest on a further run, with no atom moved. All the others leave it out. In our tests on four compounds of Pb, formation energies lay 0.12 eV per atom below measured enthalpies on average without the coupling, and 0.03 below with it.", "The hull is built from a list of measured and predicted phases of these elements, in the same method. Most of those were relaxed by a learned potential and then loosely by DFT, which in a few left the potential's cell as it was.", "In our tests the cohesive energies of 22 transition metals missed by 0.4 eV per atom on average, and a compound carries its elements' errors in proportion.", "Without spin–orbit coupling, which lowers free atoms of Tl, Pb, Bi and Po, the cohesive energy is too high.", "The states at the Fermi level are averaged over about 0.1 eV.", "Our list of phases has no other structure of this formula, so none was compared."], "values": {"formation_energy_eV_per_atom": -0.337, "energy_above_hull_meV_per_atom": 30, "cohesive_energy_eV_per_atom": 3.63, "band_gap_eV": 0.0, "states_at_fermi_level_per_eV_per_atom": 0.48, "unenhanced_sommerfeld_coefficient_mJ_per_K2_per_mol_of_atoms": 1.14, "density_g_per_cm3": 9.44, "volume_Å3_per_atom": 23.81, "magnetic_order": "none", "formation_energy_with_spin_orbit_eV_per_atom": -0.311, "band_gap_with_spin_orbit_eV": 0.0, "states_at_fermi_level_with_spin_orbit_per_eV_per_atom": 0.49, "dimensions_of_bonding": 2, "is_polar": false, "nearest_neighbours_Å": {"Pd–Te": 2.71, "Bi–Pd": 2.82}, "neighbours": {"Bi": "6 Pd at 2.82 Å [distorted trigonal prism]", "Pd": "3 Te at 2.71 Å, 3 Bi at 2.82 Å and 1 Pd at 2.91 Å", "Te": "3 Pd at 2.71 Å"}, "lowest_mixture_of_other_formulas": [{"formula": "BiPdTe", "space_group": "P2_13", "share_of_atoms": 0.6, "formation_energy_eV_per_atom": -0.362, "structure_is_from": "the Materials Project"}, {"formula": "Pd3Te2", "space_group": "R32", "share_of_atoms": 0.25, "formation_energy_eV_per_atom": -0.389, "structure_is_from": "OQMD"}, {"formula": "PdTe2", "space_group": "P-3m1", "share_of_atoms": 0.15, "formation_energy_eV_per_atom": -0.349, "structure_is_from": "the Materials Project"}], "energy_above_that_mixture_meV_per_atom": 30}, "structure": {"cell": {"a": 4.19, "c": 15.664}, "sites": [["Bi", "2c", "1/3", "2/3", 0.25], ["Pd", "4e", 0, 0, 0.1571], ["Te", "4f", "1/3", "2/3", 0.5794]], "relaxed_in": "r²SCAN+rVV10", "before_relaxation": {"source": "a calculated one from the Alexandria database", "space_group": "P6_3/mmc", "cell": {"a": 4.243, "c": 15.868}, "sites": [["Bi", "2c", "1/3", "2/3", 0.25], ["Pd", "4e", 0, 0, 0.1562], ["Te", "4f", "1/3", "2/3", 0.5808]]}}, "notes_on_the_results": {"notes": ["Through its 3 Te, Pd shares corners with 6 Pd (Pd–Te–Pd 101°). That count leaves out Bi.", "The strongest bonds, judged by their lengths, form layers, and the shortest contact between those is Te–Te at 3.47 Å.", "The formation energy is relative to rhombohedral Bi, fcc Pd (ferromagnetic in r²SCAN+rVV10, unlike the real metal; the moments lower that metal by about 10 meV per Pd atom) and trigonal Te.", "The relaxed crystal is itself among the listed phases, one from Alexandria.", "No lower state came from starting with parallel spins."]}, "run_times": {"relaxation_and_ground_state": ["The learned potential PET-MAD, first guess at the structure, which DFT may not use (10 atoms): 19 s on 4 vCPUs (Intel Xeon).", "r²SCAN+rVV10 single point, 4 runs (10 atoms): from 6 s (243 k-points, light settings) to 24 s (243 k-points, spin-polarised, light settings) on 4 vCPUs, summing to 66 s.", "r²SCAN+rVV10 relaxation, 2 runs (10 atoms): 15 s (576 k-points, 4 steps) and 32 s (243 k-points, 8 steps) on 16 vCPUs (Intel Xeon).", "r²SCAN+rVV10 single point with band energies (10 atoms, 300 k-points, bands at 108 k-points): 54 s on 4 vCPUs (AMD EPYC 7R43).", "r²SCAN+rVV10 single point with density of states (10 atoms, 98 k-points, 784-point k-mesh for the density of states): 7 s on 16 vCPUs (AMD EPYC).", "r²SCAN+rVV10+SOC single point with density of states (10 atoms, 98 k-points, 784-point k-mesh for the density of states): 18 s on 16 vCPUs (AMD EPYC).", "Together these used 28 vCPU-minutes."]}}